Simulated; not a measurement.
{"material": "amorphous SiO₂/largely crystalline HfO₂ with an oxide layer of 75% Y and 25% P", "family": "dipole layers between amorphous silica and largely crystalline hafnia", "design": {"dopant": "P", "codopant": "Y", "share": 75}, "added_cations_1e14_per_cm2": {"P": 1.81, "Y": 5.44}, "method": "Learned potentials made this structure. NEP89 quenched the two films, and PET-MAD relaxed them, and then, with every mass set to 25 u, melted the middle of the stack at 5000 K, held it at 3200 K for 4.5 ps, cooled it to 1400 K in 9 ps and then to 100 K, and relaxed it. r²SCAN at 500 eV (PAW, Γ point, dipole correction) then relaxed it for up to 12 steps, towards 0.12 eV/Å. Atoms tagged 0 stayed where the potentials put them, and those tagged 2 moved as one body. The undoped stacks' and crystalline oxides' values were calculated beforehand in the DFT code, with the same PAW files. A threshold shift is the vacuum step of a blank, which is the same stack with a layer of HfO₂, less this stack's. In trials with P alone, no chain of bonds joined the silica to the hafnia in 3 of 16 cells. The shift of such a cell is that of two separate faces with the oxide between them, and not of a bonded gate stack.", "check_against_measurements": "This method missed its check: for six elements, differences between mean shifts were 0.32 V off, where 0.25 was allowed and predicting no change gives 0.44. That supports a large change's direction, and not its size. The other quantities are unchecked. No measured shift was compared for P. Measured with Y alone, in other stacks: −0.14 V for 0.1 nm of its oxide, and −0.22 V for 0.7 nm (Zheng et al., IEEE Transactions on Electron Devices, 2022).", "limits": "There is no silicon channel, gate metal or fixed charge, and the layer was put at the interface by hand. The potentials have no explicit long-range electrostatics. PET-MAD's energies favour large dipoles more than r²SCAN's do, so it probably exaggerates differences between layers. The slab's free faces can set its gap. The melt's height is fixed by an assumed volume for each oxide, which the added thickness mostly repeats.", "note": "This is one small glass. Its step scatters from glass to glass by 0.6 to 1.2 V, depending on the layer, so only the mean of many is a prediction. A state's shares are as the DFT code divides it among the atoms, and another division would give other shares.", "zero_of_the_shifts": "The blank only adds HfO₂ to HfO₂, which should shift nothing, yet its vacuum step lies 0.26 ± 0.05 V from that of the stack with no layer, for an unknown cause. So the zero of these shifts is unsure by about that much, and those from the blank were mostly more negative than the measured ones.", "threshold_shift_of_all_cells_V": {"mean": -0.339, "standard_error": 0.076, "cells": 128, "mean_from_the_stack_with_no_layer": -0.074}, "r2SCAN": {"vacuum_step_hafnia_less_silica_eV": -0.027, "slab_gap_eV": 4.085, "highest_filled_state_shares": {"O": 0.95, "Si": 0.0, "Hf": 0.05, "Y": 0.0, "P": 0.0}, "lowest_empty_state_shares": {"O": 0.66, "Si": 0.19, "Hf": 0.01, "Y": 0.14, "P": 0.0}, "threshold_shift_V": -1.561, "largest_force_left_eV_per_angstrom": 0.118, "dopants": {"P": {"effective_coordination_number": 3.97, "oxygen_bond_angstrom": 1.543, "share_of_its_oxygens_on_Si": 0.0, "share_of_its_oxygens_on_Hf": 0.5}, "Y": {"effective_coordination_number": 5.35, "oxygen_bond_angstrom": 2.248, "share_of_its_oxygens_on_Si": 0.31, "share_of_its_oxygens_on_Hf": 0.58}}, "Si_O_Si_bridges": 44, "oxygens_on_one_Si": 8, "O_O_bonds": 0}, "structure_from_the_learned_potentials": {"cell_angstrom": [10.5, 10.5, 30.0], "elements": "O Si O O Si O O O O O O O Si Si O O Si Si O O Si O O O O O O Si Si O Si Si O Si Si Si O Si O O O Si Si O O O O O Si Si O O Si Si O O O O O O Si O O O O Si O O O O Si O O O O Hf O O Hf O O O O O O O Hf O O O O O O Hf O O O O Hf O O O Hf Hf O O Hf Hf O O O O O O O O Hf O Hf O Hf Hf O Hf O Hf O Hf O Hf Hf O Hf O O Hf O Hf Hf O O Hf O Hf O O Y O O Y O P Y O O O Y Y O O O O Y P O O", "tags": "1110101000100111000001001001111110110001010111110001001000010100101100101222221122111122212121221122121111222111111212221222212121112121222112111111111111111111111111", "positions_angstrom": [[2.764, 5.449, 10.652], [3.66, 0.296, 14.353], [0.068, 1.813, 11.047], [10.174, 3.996, 5.496], [7.792, 3.208, 13.562], [6.128, 1.006, 5.974], [5.686, 0.977, 10.553], [4.032, 7.667, 8.597], [0.287, 7.834, 7.812], [8.171, 8.088, 8.161], [8.751, 4.292, 14.279], [9.475, 1.37, 5.887], [5.433, 10.312, 6.868], [3.443, 4.195, 9.854], [9.697, 8.676, 10.188], [8.735, 10.491, 11.864], [9.619, 8.668, 8.561], [2.504, 10.096, 7.13], [2.319, 4.42, 5.874], [2.261, 8.677, 6.327], [0.765, 8.012, 6.267], [6.824, 7.168, 10.141], [1.303, 0.606, 6.757], [10.314, 9.224, 5.656], [8.185, 7.865, 12.262], [5.412, 8.695, 6.55], [7.575, 3.194, 5.798], [2.423, 5.249, 12.254], [5.048, 10.312, 11.498], [4.926, 4.147, 10.649], [6.69, 7.564, 11.691], [8.952, 1.469, 11.197], [10.35, 4.159, 10.043], [4.936, 7.294, 7.293], [5.288, 4.722, 12.203], [0.888, 3.233, 10.892], [6.409, 2.52, 8.1], [6.594, 1.3, 9.161], [6.242, 6.45, 7.74], [2.354, 2.976, 10.167], [8.523, 5.543, 8.72], [9.313, 8.952, 11.761], [10.264, 0.127, 6.541], [8.09, 1.456, 9.796], [1.26, 4.081, 12.259], [4.398, 0.49, 12.824], [5.863, 6.288, 12.277], [6.017, 9.057, 11.968], [9.132, 2.937, 6.204], [0.816, 5.0, 6.128], [6.099, 10.469, 8.351], [1.954, 7.854, 10.29], [6.217, 2.586, 6.475], [9.75, 4.507, 8.593], [6.203, 9.011, 16.662], [9.269, 3.171, 7.808], [0.504, 5.069, 7.726], [4.152, 6.164, 6.416], [0.719, 6.55, 5.564], [3.861, 9.429, 10.775], [3.755, 4.588, 6.647], [2.958, 9.304, 14.148], [2.544, 9.824, 8.722], [3.454, 4.271, 8.211], [0.061, 8.854, 12.749], [7.463, 6.754, 8.733], [6.34, 3.815, 13.035], [8.397, 2.608, 12.175], [3.888, 0.28, 6.727], [4.923, 3.544, 6.148], [3.113, 8.58, 9.532], [9.679, 10.195, 8.004], [1.667, 2.812, 19.019], [2.673, 2.362, 22.484], [10.448, 2.353, 22.679], [4.078, 7.603, 22.974], [2.706, 0.605, 24.435], [7.957, 0.605, 24.436], [9.185, 5.22, 16.02], [1.304, 5.515, 19.599], [10.441, 5.85, 22.683], [7.951, 4.104, 24.45], [6.888, 6.3, 18.515], [6.4, 0.916, 20.227], [10.077, 0.023, 18.051], [7.956, 6.692, 15.906], [9.324, 4.1, 22.974], [2.702, 4.102, 24.445], [0.267, 0.598, 24.494], [3.888, 4.024, 20.841], [2.665, 5.848, 22.487], [7.202, 0.95, 16.999], [7.915, 5.848, 22.489], [6.084, 4.415, 18.073], [7.924, 2.364, 22.489], [10.448, 9.348, 22.675], [7.577, 3.904, 16.845], [4.892, 2.691, 18.377], [1.415, 2.353, 24.067], [7.954, 7.601, 24.44], [3.601, 7.617, 20.831], [5.513, 7.608, 24.504], [3.041, 5.761, 20.407], [10.401, 3.887, 19.076], [0.34, 6.31, 15.912], [9.314, 4.136, 20.801], [4.077, 4.104, 22.974], [6.666, 2.356, 24.071], [5.194, 9.353, 22.682], [6.879, 4.096, 19.937], [9.203, 0.59, 20.826], [9.484, 8.056, 18.173], [1.217, 8.797, 19.56], [10.332, 0.93, 15.874], [2.635, 4.273, 16.704], [0.263, 7.601, 24.499], [7.872, 6.039, 20.344], [5.517, 0.604, 24.497], [9.329, 7.599, 22.971], [5.51, 4.104, 24.503], [9.694, 9.339, 19.775], [4.083, 0.606, 22.97], [2.702, 7.601, 24.442], [6.661, 5.853, 24.074], [5.199, 2.357, 22.681], [7.823, 2.221, 20.404], [5.191, 5.856, 22.688], [6.419, 9.299, 20.643], [2.672, 9.352, 22.486], [7.61, 7.888, 17.407], [8.655, 2.196, 16.681], [10.387, 3.426, 16.844], [1.414, 9.348, 24.067], [8.931, 2.439, 18.74], [7.924, 9.351, 22.487], [3.449, 2.292, 19.74], [0.26, 4.1, 24.5], [9.334, 0.6, 22.969], [6.664, 9.353, 24.068], [3.717, 0.669, 20.931], [6.514, 7.355, 20.917], [1.41, 5.848, 24.071], [9.271, 7.539, 20.816], [3.024, 9.487, 20.094], [2.934, 6.773, 16.781], [7.682, 9.265, 19.183], [0.728, 6.986, 18.045], [9.524, 5.46, 18.241], [4.973, 5.196, 16.413], [1.77, 2.18, 16.672], [4.885, 0.33, 15.413], [10.175, 10.04, 16.586], [1.815, 7.567, 15.053], [4.879, 9.24, 19.338], [3.999, 5.412, 18.574], [3.091, 0.573, 18.464], [5.272, 0.288, 17.782], [2.049, 8.738, 12.163], [0.888, 9.117, 16.381], [2.603, 1.39, 14.845], [8.882, 9.414, 16.012], [3.825, 4.725, 12.932], [6.99, 10.343, 15.099], [3.598, 5.39, 17.038], [2.051, 6.635, 13.017], [7.725, 1.968, 14.641]]}, "structure_after_r2SCAN": {"cell_angstrom": [10.5, 10.5, 30.0], "elements": "O Si O O Si O O O O O O O Si Si O O Si Si O O Si O O O O O O Si Si O Si Si O Si Si Si O Si O O O Si Si O O O O O Si Si O O Si Si O O O O O O Si O O O O Si O O O O Si O O O O Hf O O Hf O O O O O O O Hf O O O O O O Hf O O O O Hf O O O Hf Hf O O Hf Hf O O O O O O O O Hf O Hf O Hf Hf O Hf O Hf O Hf O Hf Hf O Hf O O Hf O Hf Hf O O Hf O Hf O O Y O O Y O P Y O O O Y Y O O O O Y P O O", "tags": "1110101000100111000001001001111110110001010111110001001000010100101100101222221122111122212121221122121111222111111212221222212121112121222112111111111111111111111111", "positions_angstrom": [[2.576, 5.387, 10.601], [3.181, 0.316, 14.193], [0.021, 1.728, 10.998], [10.174, 3.996, 5.496], [7.519, 3.041, 13.356], [6.128, 1.006, 5.974], [5.655, 0.96, 10.548], [4.032, 7.667, 8.597], [0.287, 7.834, 7.812], [8.171, 8.088, 8.161], [8.472, 4.061, 14.13], [9.475, 1.37, 5.887], [5.433, 10.312, 6.868], [3.329, 4.173, 9.823], [9.711, 8.636, 10.198], [8.726, 10.411, 11.828], [9.619, 8.668, 8.561], [2.504, 10.096, 7.13], [2.319, 4.42, 5.874], [2.261, 8.677, 6.327], [0.765, 8.012, 6.267], [6.774, 7.191, 10.112], [1.303, 0.606, 6.757], [10.314, 9.224, 5.656], [8.105, 7.793, 12.224], [5.412, 8.695, 6.55], [7.575, 3.194, 5.798], [2.265, 5.188, 12.207], [4.967, 10.29, 11.468], [4.805, 4.185, 10.573], [6.602, 7.552, 11.668], [8.919, 1.372, 11.138], [10.305, 4.114, 10.04], [4.936, 7.294, 7.293], [5.13, 4.748, 12.118], [0.828, 3.151, 10.866], [6.409, 2.52, 8.1], [6.594, 1.3, 9.161], [6.242, 6.45, 7.74], [2.282, 2.914, 10.112], [8.523, 5.543, 8.72], [9.245, 8.866, 11.767], [10.264, 0.127, 6.541], [8.106, 1.335, 9.715], [1.17, 3.962, 12.247], [4.253, 0.409, 12.788], [5.722, 6.303, 12.209], [5.97, 9.066, 11.992], [9.132, 2.937, 6.204], [0.816, 5.0, 6.128], [6.099, 10.469, 8.351], [1.898, 7.793, 10.166], [6.217, 2.586, 6.475], [9.75, 4.507, 8.593], [5.509, 8.883, 16.239], [9.269, 3.171, 7.808], [0.504, 5.069, 7.726], [4.152, 6.164, 6.416], [0.719, 6.55, 5.564], [3.835, 9.342, 10.751], [3.755, 4.588, 6.647], [2.591, 9.289, 14.023], [2.544, 9.824, 8.722], [3.454, 4.271, 8.211], [-0.05, 8.677, 12.805], [7.463, 6.754, 8.733], [6.148, 3.754, 12.839], [8.245, 2.525, 11.998], [3.888, 0.28, 6.727], [4.923, 3.544, 6.148], [3.079, 8.55, 9.495], [9.679, 10.195, 8.004], [0.987, 2.652, 18.658], [1.853, 2.146, 22.096], [9.628, 2.137, 22.29], [3.257, 7.387, 22.586], [1.886, 0.389, 24.047], [7.137, 0.389, 24.047], [8.536, 5.104, 15.827], [0.586, 5.344, 19.253], [9.621, 5.634, 22.295], [7.131, 3.888, 24.061], [6.151, 6.11, 18.102], [5.597, 0.743, 19.724], [9.207, -0.082, 17.686], [7.267, 6.522, 15.518], [8.504, 3.884, 22.586], [1.881, 3.886, 24.056], [-0.553, 0.382, 24.105], [3.142, 3.816, 20.462], [1.845, 5.632, 22.098], [6.585, 0.812, 16.706], [7.095, 5.632, 22.1], [5.342, 4.233, 17.625], [7.104, 2.148, 22.1], [9.628, 9.132, 22.287], [6.908, 3.723, 16.492], [4.118, 2.559, 17.948], [0.595, 2.137, 23.678], [7.134, 7.385, 24.051], [2.811, 7.428, 20.448], [4.693, 7.392, 24.116], [2.332, 5.562, 20.027], [9.719, 3.726, 18.765], [-0.355, 6.247, 15.656], [8.522, 3.974, 20.446], [3.257, 3.888, 22.585], [5.846, 2.14, 23.683], [4.374, 9.137, 22.294], [6.112, 3.896, 19.493], [8.366, 0.381, 20.445], [8.722, 7.919, 17.733], [0.409, 8.676, 19.185], [9.782, 0.854, 15.575], [1.923, 4.234, 16.275], [-0.557, 7.385, 24.11], [7.155, 5.779, 19.92], [4.697, 0.388, 24.108], [8.509, 7.383, 22.583], [4.69, 3.888, 24.114], [8.874, 9.164, 19.386], [3.263, 0.39, 22.582], [1.882, 7.385, 24.053], [5.841, 5.637, 23.686], [4.378, 2.141, 22.293], [7.026, 2.024, 20.015], [4.371, 5.64, 22.299], [5.628, 9.008, 20.292], [1.852, 9.136, 22.097], [6.843, 7.699, 17.02], [8.051, 2.022, 16.416], [9.75, 3.327, 16.642], [0.594, 9.132, 23.678], [8.243, 2.297, 18.447], [7.104, 9.135, 22.098], [2.748, 2.088, 19.364], [-0.56, 3.884, 24.112], [8.514, 0.384, 22.58], [5.844, 9.137, 23.68], [2.955, 0.455, 20.555], [5.743, 7.1, 20.494], [0.59, 5.632, 23.682], [8.487, 7.349, 20.405], [2.258, 9.315, 19.68], [2.212, 6.729, 16.446], [6.863, 9.057, 18.794], [0.017, 6.894, 17.771], [8.764, 5.33, 18.008], [4.258, 5.148, 16.022], [1.178, 2.137, 16.304], [4.277, 0.497, 15.345], [9.484, 9.963, 16.238], [0.988, 7.58, 14.742], [4.111, 9.004, 18.976], [3.263, 5.28, 18.184], [2.392, 0.397, 18.099], [4.68, 0.136, 17.551], [1.937, 8.638, 12.049], [0.213, 9.05, 16.156], [2.034, 1.393, 14.406], [8.258, 9.368, 15.52], [3.689, 4.746, 12.863], [6.282, 10.272, 14.772], [2.881, 5.346, 16.647], [1.813, 6.575, 12.889], [7.254, 1.772, 14.327]]}, "run_times": ["melt and quench of 2 cells with the learned potential PET-MAD, 64 runs (166 atoms): 2,109 to 5,119 s each on 4 vCPUs (AMD EPYC, Intel Xeon).", "r²SCAN relaxation, 128 runs (166 atoms): 110 to 1,414 s each on 16 vCPUs (AMD EPYC, Intel Xeon).", "HSE06 single point, 4 runs (166 atoms): 738 to 1,141 s each on 16 vCPUs (Intel Xeon)."]}